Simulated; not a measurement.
{"material": "Pm-3m NiAl(110) on P6₃/mmc Mg(0001)", "family": "joints between two conductors", "design": {"substrate": "Mg", "film": "NiAl", "fit": 1}, "method": "One abrupt interface between two stoichiometric slabs in vacuum, at 0 K, with the film strained to the substrate. Indices are on the axes of each space group's standard setting. Each crystal was relaxed beforehand in r²SCAN+rVV10 in VASP. The learned potential PET-MAD ranked its faces and endings, and with D3 chose the arrangement, and but for magnetic metals and some other magnets set the film's thinning and inner displacements and each slab's far face, which DFT holds as they are. r²SCAN+rVV10 in our DFT code (PAW, 480 eV, dipole correction) relaxed up to 6 Å on each side of the interface, and the same atoms of each slab alone, for up to three pairs of endings. The values are those of the pair with the highest work of separation less the cost of its two cuts, which is the potential's less what the bare slabs gain in DFT.", "check_against_measurements": {"summary": "The works were compared with published values for 30 pairs. The 6 pairs of solid elements, whose values rest on estimated surface energies, were 0.27 J/m² off (root mean square), but the 24 of a metal on a carbide, nitride or boride, mostly measured as liquid drops and then raised by 28% (the median by which the solid metals' calculated surface energies exceed their liquids' measured surface tensions), were 1.3 J/m² too high on average, and their differences hardly beat predicting none (1.15 against 1.26 J/m²). The work functions of 41 faces, nearly all of elements, were 0.31 eV off, and 0.11 eV too low on average. Works between other compounds, and the distance, are unchecked. About a fifth of the library was added after this comparison: most of its magnets, ordered alloys and semimetals, every crystal of over 24 atoms, and those with Pr, Nd or a noble gas.", "properties": {"work of separation": {"bar": "missed, with an error in a change of 1.18 J/m², against a bar of 0.45 and 1.44 for predicting no change", "least_change_taken_as_resolved": "1.45 J/m²"}, "contact potential": {"bar": "missed, with an error in a change of 0.41 eV, against a bar of 0.30 and 0.82 for predicting no change", "least_change_taken_as_resolved": "0.45 eV"}}}, "warnings": ["Nothing tests how far the two crystals would react in time, or whether this interface could be grown. Other faces, endings or oxygen contents can give very different values."], "substrate": {"formula": "Mg", "space_group": "P6_3/mmc", "lattice_lengths_A": [3.142, 3.142, 5.236], "face": "(0001)", "cells_in_the_ending": 1, "outer_planes_before_relaxing": "Mg, Mg at 2.6 Å", "bare_work_function_eV": 3.9}, "film": {"formula": "NiAl", "space_group": "Pm-3m", "lattice_lengths_A": [2.857, 2.857, 2.857], "face": "(110)", "cells_in_the_ending": 1, "outer_planes_before_relaxing": "NiAl, NiAl at 2.0 Å", "on_the_relaxed_bare_face": "each element's outermost atom lies at a depth of 0.0 Å for Al and 0.2 Å for Ni", "note": "The lattice lengths are the unstrained crystal's, and the bare levels the strained film's.", "bare_work_function_eV": 4.92}, "fit": "10 cells of NiAl(110) on 14 of Mg(0001), with [1-10] along [5-4-10], in 119.7 Å² and 190 atoms; the film is strained by +2.9% and +0.8% in the plane and −0.4% along its normal", "values": {"work_of_separation_J_per_m2": 2.07, "shortest_distance_across_A": 2.49, "contact_potential_eV": 1.02}, "standard_errors": {}, "definitions": {"work_of_separation_J_per_m2": "The energy to part the interface into two relaxed slabs, with the film still strained.", "shortest_distance_across_A": "The shortest distance between an atom of the substrate and one of the film.", "contact_potential_eV": "The film's work function less the substrate's, on the bare faces that join."}, "search": ["the learned potential PET-MAD, with D3's dispersion, relaxed 32 placings, and has a work of separation of 2.18 J/m² for this one", "Mg ends, before relaxing and in one cell of its face, in Mg, Mg at 2.6 Å", "NiAl ends, before relaxing and in one cell of its face, in NiAl, NiAl at 2.0 Å"], "other_endings": [], "bonding": "shortest distance across 2.49 Å (Ni–Mg, the film's atom first); contacts within 1.17 times their covalent radii and 0.7 Å of both atoms' shortest: Ni–Mg 15.0 per nm² at 2.49–2.99 Å, Al–Mg 11.7 per nm² at 2.72–3.04 Å", "structure": {"cell_A": [[-1.571, 8.163, 0.0], [-14.138, -2.721, 0.0], [0.0, 0.0, 35.84]], "symbols": "Mg Mg Mg Mg Mg Mg Mg Mg Mg Mg Mg Mg Mg Mg Mg Mg Mg Mg Mg Mg Mg Mg Mg Mg Mg Mg Mg Mg Mg Mg Mg Mg Mg Mg Mg Mg Mg Mg Mg Mg Mg Mg Mg Mg Mg Mg Mg Mg Mg Mg Mg Mg Mg Mg Mg Mg Mg Mg Mg Mg Mg Mg Mg Mg Mg Mg Mg Mg Mg Mg Ni Al Ni Al Ni Al Ni Al Ni Al Ni Al Ni Al Ni Al Ni Al Ni Al Ni Al Ni Al Ni Al Ni Al Ni Al Ni Al Ni Al Ni Al Ni Al Ni Al Ni Al Ni Al Ni Al Ni Al Ni Al Ni Al Ni Al Ni Al Ni Al Ni Al Ni Al Ni Al Ni Al Ni Al Ni Al Ni Al Ni Al Ni Al Ni Al Ni Al Ni Al Ni Al Ni Al Ni Al Ni Al Ni Al Ni Al Ni Al Ni Al Ni Al Ni Al Ni Al Ni Al Ni Al Ni Al Ni Al Ni Al Ni Al Ni Al Ni Al", "substrate_atoms": 70, "positions_from_the_learned_potential_A": [[-11.0, 0.91, 6.55], [-12.57, 1.81, 9.16], [-11.0, 0.91, 11.76], [-12.54, 1.78, 14.36], [-10.87, 0.77, 16.96], [-12.57, 3.63, 6.55], [-14.14, 4.53, 9.16], [-12.57, 3.63, 11.76], [-14.15, 4.49, 14.35], [-12.56, 3.56, 16.88], [-7.85, 0.91, 6.55], [-9.42, 1.81, 9.16], [-7.85, 0.91, 11.76], [-9.41, 1.81, 14.34], [-7.85, 0.92, 16.97], [-9.43, 3.63, 6.55], [-10.99, 4.53, 9.16], [-9.43, 3.63, 11.76], [-11.03, 4.52, 14.29], [-9.52, 3.59, 16.82], [-9.43, -1.81, 6.55], [-10.99, -0.91, 9.16], [-9.43, -1.81, 11.76], [-10.96, -0.92, 14.31], [-10.8, 6.28, 16.8], [-4.71, 0.91, 6.55], [-6.28, 1.81, 9.16], [-4.71, 0.91, 11.76], [-6.3, 1.84, 14.31], [-4.8, 1.05, 16.9], [-6.28, 3.63, 6.55], [-7.85, 4.53, 9.16], [-6.28, 3.63, 11.76], [-7.9, 4.56, 14.29], [-6.5, 3.65, 16.83], [-7.85, 6.35, 6.55], [-7.85, -0.91, 9.16], [-7.85, 6.35, 11.76], [-7.83, -0.87, 14.31], [-7.81, 6.36, 16.83], [-1.57, 0.91, 6.55], [-3.14, 1.81, 9.16], [-1.57, 0.91, 11.76], [-3.16, 1.83, 14.29], [-1.63, 1.09, 16.85], [-3.14, 3.63, 6.55], [-4.71, 4.53, 9.16], [-3.14, 3.63, 11.76], [-4.76, 4.56, 14.33], [-3.32, 3.62, 16.83], [-4.71, 6.35, 6.55], [-6.28, 7.25, 9.16], [-4.71, 6.35, 11.76], [-4.7, -0.87, 14.34], [-4.79, 6.37, 16.95], [-12.57, -1.81, 6.55], [-14.14, -0.91, 9.16], [-12.57, -1.81, 11.76], [-14.11, -0.94, 14.32], [-12.34, -1.84, 16.84], [-14.14, 0.91, 6.55], [-1.57, 4.53, 9.16], [-14.14, 0.91, 11.76], [-1.56, 4.51, 14.41], [-14.03, 0.74, 16.9], [-1.57, 6.35, 6.55], [-3.14, 7.25, 9.16], [-1.57, 6.35, 11.76], [-3.14, 7.24, 14.39], [-1.6, 6.36, 17.04], [-6.81, 3.36, 29.18], [-7.83, 1.05, 29.29], [-6.42, 1.32, 27.22], [-8.23, 3.09, 27.27], [-6.81, 3.36, 25.26], [-7.83, 1.04, 25.25], [-6.43, 1.32, 23.22], [-8.23, 3.08, 23.23], [-6.8, 3.34, 21.22], [-7.82, 1.04, 21.17], [-6.33, 1.32, 19.15], [-8.19, 3.06, 19.24], [-6.03, -0.72, 29.18], [-8.62, 5.13, 29.29], [-7.21, 5.4, 27.22], [-7.44, -1.0, 27.27], [-6.03, -0.72, 25.26], [-8.62, 5.13, 25.25], [-7.23, 5.39, 23.23], [-7.44, -1.0, 23.23], [-6.03, -0.73, 21.21], [-8.62, 5.12, 21.15], [-7.11, 5.32, 19.14], [-7.47, -0.98, 19.22], [-9.64, 2.82, 29.18], [-10.66, 0.5, 29.29], [-9.25, 0.77, 27.22], [-11.06, 2.54, 27.27], [-9.64, 2.81, 25.26], [-10.66, 0.5, 25.25], [-9.24, 0.77, 23.22], [-11.04, 2.54, 23.25], [-9.65, 2.81, 21.21], [-10.69, 0.52, 21.19], [-9.32, 0.79, 19.2], [-11.1, 2.57, 19.24], [-8.85, -1.27, 29.18], [-11.45, 4.58, 29.29], [-10.03, 4.86, 27.22], [-10.27, -1.54, 27.27], [-8.85, -1.27, 25.26], [-11.45, 4.58, 25.25], [-10.02, 4.86, 23.21], [-10.25, -1.53, 23.25], [-8.86, -1.25, 21.22], [-11.44, 4.6, 21.2], [-10.09, 4.9, 19.11], [-10.38, -1.48, 19.27], [-12.47, 2.27, 29.18], [-13.49, -0.04, 29.29], [-12.08, 0.23, 27.22], [-13.88, 2.0, 27.27], [-12.47, 2.27, 25.26], [-13.49, -0.04, 25.25], [-12.06, 0.22, 23.23], [-13.86, 2.0, 23.28], [-12.46, 2.28, 21.27], [-13.51, -0.03, 21.23], [-12.23, 0.22, 19.15], [-13.9, 2.08, 19.32], [-11.68, -1.81, 29.18], [-14.27, 4.04, 29.29], [-12.86, 4.31, 27.22], [-13.1, -2.08, 27.27], [-11.68, -1.81, 25.26], [-14.27, 4.04, 25.25], [-12.82, 4.32, 23.27], [-13.09, -2.08, 23.28], [-11.69, -1.79, 21.29], [-14.24, 4.06, 21.34], [-12.96, 4.4, 19.27], [-13.21, -2.1, 19.39], [-1.16, 4.45, 29.18], [-2.18, 2.14, 29.29], [-0.77, 2.41, 27.22], [-2.57, 4.17, 27.27], [-1.16, 4.45, 25.26], [-2.18, 2.13, 25.25], [-0.76, 2.4, 23.24], [-2.57, 4.16, 23.28], [-1.13, 4.45, 21.34], [-2.17, 2.12, 21.23], [-0.79, 2.38, 19.19], [-2.47, 4.2, 19.37], [-0.37, 0.37, 29.18], [-2.96, 6.22, 29.29], [-1.55, 6.49, 27.22], [-1.79, 0.09, 27.27], [-0.37, 0.37, 25.26], [-2.96, 6.21, 25.25], [-1.54, 6.49, 23.29], [-1.81, 0.09, 23.29], [-0.4, 0.35, 21.35], [-2.98, 6.19, 21.36], [-1.55, 6.49, 19.51], [-1.79, -0.0, 19.35], [-3.98, 3.9, 29.18], [-5.01, 1.59, 29.29], [-3.59, 1.86, 27.22], [-5.4, 3.63, 27.27], [-3.98, 3.9, 25.26], [-5.01, 1.59, 25.25], [-3.61, 1.86, 23.23], [-5.42, 3.62, 23.25], [-3.97, 3.88, 21.3], [-4.98, 1.57, 21.18], [-3.46, 1.84, 19.11], [-5.26, 3.6, 19.29], [-3.2, -0.18, 29.18], [-5.79, 5.67, 29.29], [-4.38, 5.94, 27.22], [-4.61, -0.45, 27.27], [-3.2, -0.18, 25.26], [-5.79, 5.67, 25.25], [-4.41, 5.93, 23.28], [-4.64, -0.45, 23.25], [-3.22, -0.21, 21.29], [-5.8, 5.64, 21.23], [-4.28, 5.87, 19.37], [-4.58, -0.52, 19.25]], "relaxed_positions_A": [[-11.0, 0.91, 6.55], [-12.57, 1.81, 9.16], [-11.0, 0.91, 11.76], [-12.52, 1.79, 14.34], [-10.87, 0.78, 16.96], [-12.57, 3.63, 6.55], [-14.14, 4.53, 9.16], [-12.57, 3.63, 11.76], [-14.14, 4.51, 14.33], [-12.55, 3.57, 16.88], [-7.85, 0.91, 6.55], [-9.42, 1.81, 9.16], [-7.85, 0.91, 11.76], [-9.4, 1.81, 14.31], [-7.84, 0.92, 16.97], [-9.43, 3.63, 6.55], [-10.99, 4.53, 9.16], [-9.43, 3.63, 11.76], [-11.01, 4.54, 14.27], [-9.52, 3.6, 16.81], [-9.43, -1.81, 6.55], [-10.99, -0.91, 9.16], [-9.43, -1.81, 11.76], [-10.95, -0.9, 14.29], [-10.8, 6.29, 16.79], [-4.71, 0.91, 6.55], [-6.28, 1.81, 9.16], [-4.71, 0.91, 11.76], [-6.29, 1.84, 14.3], [-4.8, 1.04, 16.9], [-6.28, 3.63, 6.55], [-7.85, 4.53, 9.16], [-6.28, 3.63, 11.76], [-7.89, 4.57, 14.27], [-6.48, 3.65, 16.81], [-7.85, 6.35, 6.55], [-7.85, -0.91, 9.16], [-7.85, 6.35, 11.76], [-7.83, -0.87, 14.29], [-7.81, 6.35, 16.83], [-1.57, 0.91, 6.55], [-3.14, 1.81, 9.16], [-1.57, 0.91, 11.76], [-3.15, 1.83, 14.28], [-1.63, 1.08, 16.85], [-3.14, 3.63, 6.55], [-4.71, 4.53, 9.16], [-3.14, 3.63, 11.76], [-4.75, 4.57, 14.31], [-3.3, 3.61, 16.82], [-4.71, 6.35, 6.55], [-6.28, 7.25, 9.16], [-4.71, 6.35, 11.76], [-4.7, -0.87, 14.32], [-4.78, 6.37, 16.95], [-12.57, -1.81, 6.55], [-14.14, -0.91, 9.16], [-12.57, -1.81, 11.76], [-14.11, -0.93, 14.3], [-12.35, -1.83, 16.82], [-14.14, 0.91, 6.55], [-1.57, 4.53, 9.16], [-14.14, 0.91, 11.76], [-1.55, 4.52, 14.39], [-14.02, 0.75, 16.91], [-1.57, 6.35, 6.55], [-3.14, 7.25, 9.16], [-1.57, 6.35, 11.76], [-3.14, 7.25, 14.37], [-1.59, 6.36, 17.04], [-6.81, 3.36, 29.18], [-7.83, 1.04, 29.3], [-6.42, 1.32, 27.22], [-8.23, 3.08, 27.27], [-6.81, 3.36, 25.27], [-7.83, 1.04, 25.26], [-6.43, 1.32, 23.23], [-8.23, 3.08, 23.23], [-6.8, 3.33, 21.21], [-7.83, 1.04, 21.18], [-6.34, 1.33, 19.16], [-8.2, 3.06, 19.24], [-6.03, -0.72, 29.18], [-8.62, 5.12, 29.3], [-7.21, 5.4, 27.22], [-7.44, -1.0, 27.27], [-6.03, -0.73, 25.27], [-8.62, 5.12, 25.26], [-7.23, 5.38, 23.23], [-7.44, -1.0, 23.23], [-6.03, -0.74, 21.22], [-8.62, 5.12, 21.15], [-7.1, 5.3, 19.15], [-7.47, -0.98, 19.23], [-9.64, 2.81, 29.18], [-10.66, 0.5, 29.3], [-9.25, 0.77, 27.22], [-11.05, 2.54, 27.27], [-9.64, 2.81, 25.27], [-10.66, 0.5, 25.26], [-9.23, 0.77, 23.24], [-11.03, 2.54, 23.25], [-9.65, 2.81, 21.21], [-10.69, 0.51, 21.21], [-9.32, 0.8, 19.21], [-11.1, 2.58, 19.25], [-8.85, -1.27, 29.18], [-11.45, 4.58, 29.3], [-10.03, 4.85, 27.22], [-10.27, -1.54, 27.27], [-8.85, -1.27, 25.27], [-11.45, 4.58, 25.26], [-10.01, 4.85, 23.21], [-10.25, -1.54, 23.25], [-8.85, -1.26, 21.22], [-11.44, 4.6, 21.2], [-10.1, 4.89, 19.12], [-10.37, -1.48, 19.28], [-12.47, 2.27, 29.18], [-13.49, -0.04, 29.3], [-12.08, 0.23, 27.22], [-13.88, 1.99, 27.27], [-12.47, 2.27, 25.27], [-13.49, -0.05, 25.26], [-12.05, 0.22, 23.24], [-13.86, 1.99, 23.28], [-12.46, 2.28, 21.28], [-13.51, -0.03, 21.24], [-12.22, 0.22, 19.16], [-13.9, 2.08, 19.33], [-11.68, -1.81, 29.18], [-14.27, 4.04, 29.3], [-12.86, 4.31, 27.22], [-13.1, -2.09, 27.27], [-11.68, -1.81, 25.27], [-14.27, 4.03, 25.26], [-12.82, 4.32, 23.27], [-13.09, -2.08, 23.28], [-11.68, -1.8, 21.28], [-14.24, 4.05, 21.34], [-12.97, 4.41, 19.28], [-13.21, -2.1, 19.39], [-1.16, 4.44, 29.18], [-2.18, 2.13, 29.3], [-0.76, 2.4, 27.22], [-2.57, 4.17, 27.27], [-1.16, 4.44, 25.27], [-2.18, 2.13, 25.26], [-0.77, 2.4, 23.23], [-2.57, 4.16, 23.29], [-1.13, 4.45, 21.34], [-2.18, 2.11, 21.23], [-0.78, 2.37, 19.18], [-2.47, 4.19, 19.36], [-0.37, 0.36, 29.18], [-2.96, 6.21, 29.3], [-1.55, 6.48, 27.22], [-1.79, 0.09, 27.27], [-0.37, 0.36, 25.27], [-2.96, 6.21, 25.26], [-1.54, 6.49, 23.3], [-1.81, 0.09, 23.29], [-0.4, 0.35, 21.34], [-2.98, 6.19, 21.37], [-1.56, 6.49, 19.52], [-1.79, -0.01, 19.35], [-3.98, 3.9, 29.18], [-5.01, 1.59, 29.3], [-3.59, 1.86, 27.22], [-5.4, 3.63, 27.27], [-3.98, 3.9, 25.27], [-5.01, 1.59, 25.26], [-3.61, 1.86, 23.23], [-5.42, 3.62, 23.25], [-3.96, 3.88, 21.3], [-4.98, 1.56, 21.19], [-3.46, 1.84, 19.1], [-5.26, 3.59, 19.28], [-3.2, -0.18, 29.18], [-5.79, 5.67, 29.3], [-4.38, 5.94, 27.22], [-4.61, -0.46, 27.27], [-3.2, -0.18, 25.27], [-5.79, 5.67, 25.26], [-4.42, 5.93, 23.29], [-4.64, -0.46, 23.26], [-3.22, -0.21, 21.29], [-5.8, 5.64, 21.25], [-4.28, 5.86, 19.38], [-4.58, -0.53, 19.25]], "largest_force_eV_per_A": 0.022}, "run_times": ["structure search with the learned potential PET-MAD and D3 (190 atoms): 106 s on 16 vCPUs (AMD EPYC).", "r²SCAN+rVV10 relaxation of a slab in our DFT code, 3 runs (70 to 190 atoms): 26 to 477 s each on 16 vCPUs (AMD EPYC, Intel Xeon).", "r²SCAN+rVV10 single point of a slab in our DFT code, 3 runs (70 to 190 atoms): 81 to 251 s each on 16 vCPUs (AMD EPYC, Intel Xeon)."]}